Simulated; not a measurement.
{"formula": "Ti6In2O", "space_group": "C2/m", "property": "magnetic moments under pressure", "method": {"name": "r²SCAN, from cells of slightly less and more volume with the shape and atoms relaxed, at 0 K", "program": "dft", "known_error": "In our tests of r²SCAN on three strongly magnetic metals, the net moment's fall with pressure was within 12% of the measured one in two of them, but three times too small in YFe₂, and in 29 crystals whose d ln m/d ln V was 1 or more, another meta-GGA found no magnetic order in half, and typically differed by a factor of two in the rest."}, "notes": ["The remaining notes are on the crystal's structure and ground state.", "r²SCAN can give a metal moments that are too large, or that the real one lacks, and can choose the wrong order."], "structure": {"cell": {"a": 10.444, "b": 5.845, "c": 4.804, "beta": 90.88}, "sites": [["Ti", "4i", 0.1685, 0, 0.2482], ["Ti", "8j", 0.0764, 0.2495, 0.7352], ["In", "4i", 0.3293, 0, 0.756], ["O", "2a", 0, 0, 0]], "relaxed_in": "r²SCAN", "starting_structure": "a calculated one from the Open Quantum Materials Database"}, "values": {"log_moment_slope_with_log_volume": 3.71, "hydrostatic_bulk_modulus_GPa": 117}, "ground_state": {"method": "r²SCAN", "program": "dft", "energy_above_hull_meV_per_atom": 0, "magnetic_order": "antiferromagnetic"}, "notes_on_the_results": {"notes": ["With 2% less and more volume (steps of 0.02 in ln V), and the shape and atoms relaxed, in the same magnetic order, the pressure changes by +2.45 and −2.24 GPa, which is a bulk modulus of 117 GPa. Each 1% of volume changes a by 0.39%, b by 0.32% and c by 0.29%, and the angles too.", "The integral of the spin density's size, which is 0.49 μB per atom, changes by −7.62% when squeezed and by +7.20% when stretched, so d ln m/d ln V is 3.71."]}, "run_times": {"this_property": ["r²SCAN relaxation in a fixed cell, 9 runs (9 atoms, 600 k-points, spin-polarised): from 40 s (2 steps) to 1.8 min (4 steps) on 16 vCPUs (AMD EPYC), summing to 11 min."]}}